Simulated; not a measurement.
{"formula": "BaRhGa3", "space_group": "Imma", "property": "Bader charges", "method": {"name": "r²SCAN, with Bader's analysis of the density", "program": "our DFT code", "known_error": "In our tests on over 100 crystals, our DFT code's and VASP's mean charges of an element differed by 0.01 e in the median, and by about 0.3 e at most, in perchlorates, where our DFT code's match a calculation with all the electrons."}, "notes": ["Sites are numbered by element in the order of the structure's list, and are given only where an element's atoms differ by 0.05 e or more.", "A Bader charge is not an oxidation state: in a salt it's usually smaller, and in an alloy it also counts how the atoms share the space.", "Our own script averages the atoms' charges, and gives any maximum of the density on a bond between two like atoms of a non-metal or metalloid to those atoms.", "Electrons between the atoms, as in an electride, count as an atom's unless the density has a maximum there."], "values": {"mean_charges_e": {"Ba": 1.19, "Rh": -1.06, "Ga": -0.04}, "charges_of_unlike_sites_e": {"Ga1": -0.11, "Ga2": -0.01}, "mean_basin_volumes_Å3": {"Ba": 27.2, "Rh": 22.9, "Ga": 20.1}}, "structure": {"cell": {"a": 6.286, "b": 9.676, "c": 7.266}, "sites": [["Ba", "4e", 0, 0.25, 0.405], ["Rh", "4a", 0, 0, 0], ["Ga", "4e", 0, 0.25, 0.9174], ["Ga", "8g", 0.25, 0.5539, 0.25]], "relaxed_in": "r²SCAN", "starting_structure": "a calculated one from the Open Quantum Materials Database"}, "ground_state": {"method": "r²SCAN", "program": "our DFT code", "energy_above_hull_meV_per_atom": 30, "magnetic_order": "none"}, "run_times": {"this_property": ["Our DFT code, r²SCAN single point with Bader charges (10 atoms, 384 k-points): 38 s on 4 vCPUs (AMD EPYC)."]}}